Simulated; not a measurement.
{"material": "amorphous SiO₂", "defect": "interstitial Cu", "method": "These results are calculated by density functional theory, in the hybrid HSE06 unless a key names another functional. The film is modelled by 6 periodic cells, with no surface, which were chosen from 12 for a low energy, a wide gap and few dangling bonds. First the learned potential PET-MAD-S 1.6 quenched them from the melt at about 80 K/ps, with springs to keep hot anions from pairing. r²SCAN then aged each by keeping whichever of over 100 local disturbances lowered it, and r²SCAN+rVV10 relaxed it to zero stress. Plain r²SCAN then relaxed its atoms once more. Each site is a random hollow of a cell. The film only relaxes about the defect, and isn't melted or annealed with it, so an impurity that was there during growth may be bonded otherwise. The search can move the defect by a bond or more, and to another place at each charge. Our plane-wave PAW DFT code relaxed each charge at fixed volume and spin, first in r²SCAN (500 eV) from distorted starts and from the neighbouring charges' structures, and then in HSE06 (450 eV) from the best of those, at the k-point (¼, ¼, ¼), with Γ too for the band edges. Spin–orbit coupling and zero-point motion are left out. Charged cells have Kumagai and Oba's correction, and vertical levels that of Gake et al., both in our own code, with the film's dielectric constants from perturbation theory in r²SCAN, at Γ in one to three of its cells.", "known_error": "In our tests, mostly on vacancies, H and main-group guests in oxides and nitrides, a site's thermodynamic level in HSE06 moved by 0.05 eV in VASP at the same structures (root mean square), by 0.2 in a cell four times as large, and by 0.2 with 60% more starts, which moved a mean of six sites by 0.1. Most hardly moved, and a few by 1 eV or more. Those starts moved HSE06's vertical levels by 0.4 eV, and formation energies in both HSE06 and r²SCAN by 0.2, apart from two sites in Si₃N₄. Where we compared them, HSE06's gaps of such cells lay from about 1.5 eV under measured ones (SiO₂ and AlN) to about 1 over (Nb₂O₅), so whether a level near an edge is in a real film's gap isn't settled.", "check_against_measurements": "In HSE06, eleven vertical levels in amorphous oxides were 0.9 eV from measured absorption, photoemission and detrapping energies (root mean square), which misses our bar of 0.6, though an absorption also has the attraction that these leave out. The error in a change was 1.2 eV, against 2.1 for predicting none. HSE06's thermodynamic levels in two silicate glasses failed against redox potentials in melts: under 80% of pairs were in order, and changes were worse than predicting none. A melt compensates each charge and these cells don't, and the errors follow the defect's charge, by about 1 eV for each unit.", "warnings": ["Some of these results are doubtful; see the notes after them."], "definitions": "A level is the Fermi level at which two relaxed charges are equal in energy, whatever barrier lies between them. A vertical level keeps the atoms of its first charge, and has no attraction between electron and hole. Each method's edges are its own highest filled and lowest empty levels of the same cell with nothing added. They can be tail states, and they and the film's own traps can lie on the miscoordinated atoms that a fast quench leaves. U is the level at which a charge gains an electron less that at which it loses one. It is given only at sites where every carrier is on or beside the defect, and the spin on the Cu changes in both steps with no bond between anions made or broken, so its mean needn't be the difference of the mean levels. A carrier counts as spread if under about half of it lies in a sphere of 15 atoms' volume. So small a cell can't hold a shallow, hydrogen-like state. A state with no unpaired electron is spin-restricted. Each method has its own state of each charge, which is the lowest that it found, except that one with a spread carrier has to be 0.7 eV lower to count, and one with a carrier trapped elsewhere 0.5 eV. Charges that weren't tried can be lower, as the film itself can trap further carriers. A bond is any contact within 0.45 Å of the covalent radii's sum that no third atom bridges at over 80°. Formation energies have the Fermi level at the method's own valence edge, and exchange atoms with fcc Cu. They leave out what the glass itself gained, where undoing the defect shows a gain. If the Cu held all the change, its formal valence would be the charge. An atom's spin or share is that in its Voronoi cell.", "charges_tried": ["+2", "+1", "0", "−1"], "charges_left_out_as_too_large_for_the_cell": ["+3"], "site": "1 of 6", "place_angstrom": [8.66, 7.54, 8.07], "the_host_cells_atoms_by_number_of_bonds_in_r2scan": {"O": {"2": 72}, "Si": {"4": 36}}, "structure_before_relaxing_made_from_the_r2scan_host": {"lattice_angstrom": [[11.376, -0.183, 0.083], [-0.183, 11.779, 0.377], [0.083, 0.377, 11.96]], "positions_angstrom": {"O1": [1.97, 9.82, 11.91], "O2": [2.3, 9.64, 4.19], "O3": [10.48, 2.21, 10.49], "O4": [1.3, 4.61, 3.98], "O5": [5.87, 3.27, 6.01], "O6": [4.55, 8.43, 3.78], "O7": [4.61, 11.02, 4.01], "O8": [11.03, 9.3, 10.87], "O9": [1.16, 7.24, 3.78], "O10": [1.61, 10.75, 9.49], "O11": [3.93, 6.27, 11.7], "O12": [4.97, 10.13, 6.44], "O13": [10.45, 5.49, 7.13], "O14": [9.49, 6.19, 12.12], "O15": [6.29, 6.56, 4.25], "O16": [8.74, 8.62, 4.32], "O17": [3.85, 6.69, 9.14], "O18": [0.23, 9.35, 2.57], "O19": [5.28, 1.68, 1.22], "O20": [6.49, 10.69, 10.13], "O21": [9.2, 9.83, 6.56], "O22": [8.81, 4.47, 2.39], "O23": [4.32, 10.02, 8.95], "O24": [0.41, 2.1, 4.07], "O25": [6.4, 5.69, 6.76], "O26": [2.71, 11.08, 7.15], "O27": [5.01, 6.68, 1.91], "O28": [6.47, 3.86, 8.61], "O29": [10.86, 10.85, 0.69], "O30": [0.01, 9.15, 5.22], "O31": [6.12, 5.9, 10.27], "O32": [1.33, 6.48, 8.06], "O33": [1.57, 1.25, 7.79], "O34": [4.58, 4.18, 1.63], "O35": [8.68, 10.7, 11.4], "O36": [2.53, 0.57, 12.23], "O37": [7.26, 2.81, 3.79], "O38": [0.4, 1.68, 1.44], "O39": [8.39, 0.94, 9.36], "O40": [8.34, 3.88, 6.79], "O41": [9.13, 7.06, 2.36], "O42": [0.98, 3.34, 6.29], "O43": [11.14, 4.56, 11.08], "O44": [3.51, 9.99, 1.9], "O45": [5.22, 8.38, 10.73], "O46": [10.27, 3.97, 5.01], "O47": [10.62, 11.44, 3.35], "O48": [2.98, 8.46, 7.41], "O49": [6.85, 8.41, 2.46], "O50": [8.49, 4.7, 10.19], "O51": [8.59, 6.02, 5.35], "O52": [1.84, 8.19, 9.87], "O53": [10.85, 8.11, 7.69], "O54": [10.34, 6.46, 9.56], "O55": [6.0, 0.86, 5.24], "O56": [10.48, 1.89, 7.87], "O57": [2.49, 5.82, 1.98], "O58": [6.36, 3.37, 11.1], "O59": [7.77, 2.43, 1.17], "O60": [2.82, 2.29, 1.79], "O61": [9.56, 1.97, 2.91], "O62": [0.11, 10.85, 7.28], "O63": [9.08, 9.69, 2.03], "O64": [10.58, 11.65, 9.97], "O65": [0.95, 3.55, 8.92], "O66": [7.04, 0.82, 11.59], "O67": [11.23, 5.51, 2.11], "O68": [4.67, 2.54, 3.69], "O69": [4.29, 10.86, 11.42], "O70": [7.08, 10.49, 5.05], "O71": [1.66, 2.88, 11.32], "O72": [7.17, 8.11, 6.27], "Si73": [8.43, 8.43, 2.76], "Si74": [10.99, 1.27, 2.9], "Si75": [2.52, 7.44, 8.6], "Si76": [9.83, 5.47, 10.72], "Si77": [10.29, 10.69, 11.25], "Si78": [1.83, 1.63, 0.7], "Si79": [5.08, 9.95, 10.34], "Si80": [6.75, 4.14, 7.05], "Si81": [5.96, 2.37, 4.67], "Si82": [9.43, 4.84, 6.08], "Si83": [3.73, 9.78, 3.46], "Si84": [5.6, 11.08, 5.29], "Si85": [8.33, 2.94, 2.59], "Si86": [7.11, 6.62, 5.65], "Si87": [11.09, 6.58, 8.14], "Si88": [2.96, 10.51, 0.49], "Si89": [1.41, 11.43, 8.04], "Si90": [4.35, 2.66, 2.11], "Si91": [10.75, 9.39, 6.72], "Si92": [0.4, 3.38, 10.44], "Si93": [3.75, 9.9, 7.46], "Si94": [4.8, 6.82, 10.46], "Si95": [0.4, 3.55, 4.8], "Si96": [1.25, 9.54, 10.5], "Si97": [0.92, 8.83, 3.95], "Si98": [9.98, 1.26, 9.28], "Si99": [6.57, 1.88, 0.26], "Si100": [9.66, 5.68, 1.75], "Si101": [1.19, 5.85, 2.94], "Si102": [0.66, 2.57, 7.66], "Si103": [8.03, 9.31, 5.59], "Si104": [5.67, 7.51, 3.1], "Si105": [7.53, 11.69, 10.82], "Si106": [10.56, 10.31, 2.19], "Si107": [3.94, 5.63, 1.33], "Si108": [6.88, 4.48, 10.05], "Cu109": [8.66, 7.54, 8.07]}}, "gap_in_hse06_ev": 7.56, "gap_in_r2scan_ev": 6.42, "levels": [{"charges": "+2/+1", "above_valence_edge_in_hse06_ev": 0.69, "below_conduction_edge_in_hse06_ev": 6.88, "above_valence_edge_in_r2scan_ev": -0.12}, {"charges": "+1/0", "above_valence_edge_in_hse06_ev": 5.21, "below_conduction_edge_in_hse06_ev": 2.36, "above_valence_edge_in_r2scan_ev": 4.3}, {"charges": "0/−1", "above_valence_edge_in_hse06_ev": 6.36, "below_conduction_edge_in_hse06_ev": 1.2, "above_valence_edge_in_r2scan_ev": 5.28}], "vertical_levels": [{"from_charge": "+2", "to_charge": "+1", "above_valence_edge_in_hse06_ev": 2.03, "below_conduction_edge_in_hse06_ev": 5.53}, {"from_charge": "+1", "to_charge": "+2", "above_valence_edge_in_hse06_ev": -0.58, "below_conduction_edge_in_hse06_ev": 8.14, "notes_on_hse06": ["Here it lies within the valence band."]}, {"from_charge": "+1", "to_charge": "0", "above_valence_edge_in_hse06_ev": 6.79, "below_conduction_edge_in_hse06_ev": 0.77}, {"from_charge": "0", "to_charge": "+1", "above_valence_edge_in_hse06_ev": 3.54, "below_conduction_edge_in_hse06_ev": 4.02}, {"from_charge": "0", "to_charge": "−1", "above_valence_edge_in_hse06_ev": 7.44, "below_conduction_edge_in_hse06_ev": 0.12}, {"from_charge": "−1", "to_charge": "0", "above_valence_edge_in_hse06_ev": 4.06, "below_conduction_edge_in_hse06_ev": 3.5}], "u_by_charge_in_hse06_ev": {"+1": 4.52, "0": 1.15}, "states_in_hse06": [{"charge": "+2", "unpaired_electrons": 1, "carriers": "on or beside the defect", "lowest_of_the_charges_tried_at_fermi_levels": "below 0.69 eV", "formation_energy_in_r2scan_ev": -0.57, "correction_included_in_hse06_ev": 2.0, "bonds_of_the_added_Cu": "O at 1.90, O at 1.93, O at 1.96 Å", "atoms_with_most_spin": [{"atom": "Cu109", "spin": 0.77}, {"atom": "O25", "spin": 0.11, "from_the_added_atom_angstrom": 1.9, "bonds": "Si at 1.69, Si at 1.75, Cu at 1.90 Å"}], "unpaired_electrons_tried_in_either_method": [1], "starts": {"HSE06": 1, "r²SCAN": 13}, "largest_force_ev_per_angstrom": 0.025, "relaxed_positions_of_atoms_that_moved_over_0.15_angstrom": {"O7": [4.49, 11.06, 4.17], "O10": [1.49, 10.66, 9.38], "O11": [4.18, 6.14, 11.67], "O12": [4.99, 10.14, 6.59], "O16": [8.2, 8.18, 4.54], "O23": [4.2, 10.06, 9.05], "O25": [6.61, 5.71, 6.75], "O27": [4.83, 6.71, 1.98], "O29": [10.67, 10.77, 0.83], "O30": [-0.09, 8.98, 5.16], "O31": [6.19, 6.04, 9.82], "O44": [3.39, 10.1, 1.99], "O45": [5.33, 8.37, 10.6], "O49": [6.83, 8.24, 2.36], "O51": [8.65, 5.87, 5.25], "O57": [2.41, 5.71, 1.77], "O58": [6.34, 3.56, 11.11], "O62": [0.09, 10.86, 7.13], "O63": [9.03, 9.68, 2.54], "O66": [6.97, 0.94, 11.43], "O69": [4.37, 10.76, 11.57], "O70": [6.97, 10.39, 5.13], "O72": [7.17, 7.99, 6.6], "Si73": [8.34, 8.29, 2.86], "Si80": [6.87, 4.05, 6.98], "Si86": [7.29, 6.68, 5.46], "Si103": [7.9, 9.26, 5.74], "Si106": [10.52, 10.28, 2.36], "Cu109": [6.59, 6.99, 8.15]}}, {"charge": "+1", "unpaired_electrons": 0, "carriers": "on or beside the defect", "lowest_of_the_charges_tried_at_fermi_levels": "above 0.69 eV and below 5.21 eV", "formation_energy_in_r2scan_ev": -0.69, "correction_included_in_hse06_ev": 0.58, "bonds_of_the_added_Cu": "O at 2.06, O at 2.10, O at 2.25 Å", "other_minima": [{"uncorrected_energy_over_this_in_hse06_ev": 0.05, "unpaired_electrons": 0}], "unpaired_electrons_tried_in_either_method": [0, 2], "starts": {"HSE06": 3, "r²SCAN": 13}, "largest_force_ev_per_angstrom": 0.034, "relaxed_positions_of_atoms_that_moved_over_0.15_angstrom": {"O11": [4.11, 6.15, 11.71], "O16": [8.57, 8.41, 4.41], "O31": [6.21, 6.05, 10.0], "O58": [6.33, 3.56, 11.15], "O63": [9.05, 9.72, 2.22], "O66": [7.0, 0.95, 11.47], "O70": [7.02, 10.33, 5.11], "O72": [7.23, 7.96, 6.47], "Cu109": [6.73, 7.15, 8.34]}}, {"charge": "0", "unpaired_electrons": 1, "carriers": "on or beside the defect", "lowest_of_the_charges_tried_at_fermi_levels": "above 5.21 eV and below 6.36 eV", "formation_energy_in_r2scan_ev": 3.62, "bonds_of_the_added_Cu": "none", "atoms_with_most_spin": [{"atom": "Cu109", "spin": 0.71}], "unpaired_electrons_tried_in_either_method": [1], "starts": {"HSE06": 2, "r²SCAN": 22}, "largest_force_ev_per_angstrom": 0.016, "relaxed_positions_of_atoms_that_moved_over_0.15_angstrom": {"Cu109": [7.97, 8.2, 9.19]}}, {"charge": "−1", "unpaired_electrons": 0, "carriers": "on or beside the defect", "lowest_of_the_charges_tried_at_fermi_levels": "above 6.36 eV", "formation_energy_in_r2scan_ev": 8.89, "correction_included_in_hse06_ev": 0.21, "bonds_of_the_added_Cu": "Si at 2.29 Å", "other_minima": [{"uncorrected_energy_over_this_in_hse06_ev": 0.36, "unpaired_electrons": 0}], "unpaired_electrons_tried_in_either_method": [0], "starts": {"HSE06": 3, "r²SCAN": 22}, "largest_force_ev_per_angstrom": 0.017, "relaxed_positions_of_atoms_that_moved_over_0.15_angstrom": {"O5": [5.98, 3.09, 6.04], "O6": [4.48, 8.24, 3.57], "O7": [4.82, 10.84, 3.85], "O11": [3.8, 6.19, 11.61], "O13": [10.28, 5.8, 6.98], "O15": [5.96, 6.08, 4.05], "O16": [8.83, 8.42, 4.62], "O21": [9.36, 10.06, 6.33], "O25": [6.25, 5.56, 6.68], "O27": [5.07, 6.68, 1.64], "O29": [10.79, 10.78, 0.86], "O30": [0.25, 9.1, 5.37], "O32": [1.2, 6.58, 7.99], "O41": [9.33, 7.05, 2.49], "O49": [6.96, 8.15, 2.65], "O51": [8.32, 5.83, 5.15], "O53": [10.82, 8.32, 7.79], "O55": [6.03, 0.78, 5.07], "O62": [0.18, 10.99, 7.26], "O63": [9.04, 9.65, 2.33], "O64": [10.62, 11.7, 10.18], "O70": [7.18, 10.38, 5.13], "O72": [6.67, 7.96, 5.64], "Si73": [8.51, 8.31, 3.07], "Si83": [3.82, 9.68, 3.36], "Si84": [5.71, 10.97, 5.2], "Si86": [6.8, 6.41, 5.41], "Si87": [10.97, 6.75, 8.08], "Si91": [10.8, 9.53, 6.69], "Si103": [7.97, 9.13, 5.9], "Si104": [5.65, 7.29, 3.01], "Si106": [10.52, 10.28, 2.38], "Cu109": [7.69, 8.74, 8.14]}}], "notes_on_the_results": {"warnings": ["HSE06 often shares a hole between two O in silica, as at five of our six sites of Al there, where spin resonance finds it on one."]}}